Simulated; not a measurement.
{"formula": "CaPd2Ge2", "space_group": "I4/mmm", "property": "relaxed structure and formation energy", "method": {"name": "r²SCAN", "program": "dft", "known_error": "On alloys and other crystals with few anions or none in our tests, it missed measured formation enthalpies by 0.05 eV per atom and volumes by 1.5% on average."}, "notes": ["A learned potential took the relaxation's first steps, and DFT finished it. No distortion of lower symmetry was looked for, except any that an order of spins or orbitals brings, so the crystal may be unstable against one.", "The hull is built from a list of measured and predicted phases of these elements, in the same method. Most of those were relaxed by a learned potential and then loosely by DFT, which in a few left the potential's cell as it was.", "In our tests the cohesive energies of 22 transition metals missed by 0.4 eV per atom on average, and a compound carries its elements' errors in proportion.", "The states at the Fermi level are averaged over about 0.1 eV."], "caution": "Some of these results are doubtful; see the notes after them.", "structure": {"cell": {"a": 4.309, "c": 10.102}, "sites": [["Ca", "2a", 0, 0, 0], ["Pd", "4d", 0, 0.5, 0.25], ["Ge", "4e", 0, 0, 0.3762]], "relaxed_in": "r²SCAN", "before_relaxation": {"source": "a calculated one from the Materials Project", "space_group": "I4/mmm", "cell": {"a": 4.309, "c": 10.112}, "sites": [["Ca", "2a", 0, 0, 0], ["Pd", "4d", 0, 0.5, 0.25], ["Ge", "4e", 0, 0, 0.3762]]}}, "values": {"formation_energy_eV_per_atom": -0.729, "energy_above_hull_meV_per_atom": 0, "cohesive_energy_eV_per_atom": 4.34, "band_gap_eV": 0.0, "states_at_fermi_level_per_eV_per_atom": 0.5, "unenhanced_sommerfeld_coefficient_mJ_per_K2_per_mol_of_atoms": 1.17, "density_g_per_cm3": 7.05, "volume_Å3_per_atom": 18.76, "magnetic_order": "none", "dimensions_of_bonding": 3, "is_polar": false, "nearest_neighbours_Å": {"Ge–Ge": 2.5, "Pd–Ge": 2.5, "Ca–Ge": 3.29}, "neighbours": {"Ca": "8 Ge at 3.29 Å and 8 Pd at 3.32 Å [2 more Ge at 3.80 Å]", "Pd": "4 Ge at 2.50 Å, 4 Pd at 3.05 Å and 4 Ca at 3.32 Å", "Ge": "1 Ge at 2.50 Å, 4 Pd at 2.50 Å and 4 Ca at 3.29 Å [1 more Ca at 3.80 Å]"}, "lowest_mixture_of_other_formulas": [{"formula": "CaPd6Ge4", "space_group": "P-6m2", "share_of_atoms": 0.518, "formation_energy_eV_per_atom": -0.633, "structure_is_from": "Alexandria"}, {"formula": "Ca2PdGe3", "space_group": "P6/mmm", "share_of_atoms": 0.282, "formation_energy_eV_per_atom": -0.746}, {"formula": "Ca5Pd6Ge6", "space_group": "Im-3m", "share_of_atoms": 0.2, "formation_energy_eV_per_atom": -0.825, "structure_is_from": "the Materials Project"}], "energy_above_that_mixture_meV_per_atom": -26}, "measured": ["The measured Debye temperature is 259 K, from the low-temperature heat capacity, on a single crystal (Anand et al., arXiv:1403.4595, 2014).", "The measured heat capacity is about 24.6 J/(K·mol of atoms), at 300 K, by relaxation calorimetry (Anand et al., arXiv:1403.4595, 2014).", "The measured electron–phonon coupling is 0.51, by McMillan's formula, from the critical temperature, on a single crystal (Anand et al., arXiv:1403.4595, 2014).", "The measured superconducting critical temperature is 1.69 K, from the heat capacity, on a single crystal (Anand et al., arXiv:1403.4595, 2014).", "The measured Sommerfeld coefficient is 8.78 mJ/K² per mole of formula units, from 0.45 to 4.0 K, from the heat capacity, on a single crystal (Anand et al., arXiv:1403.4595, 2014).", "Measured: Sommerfeld coefficient 1.76 mJ/(K² mol of atoms) (from 0.45 to 4.0 K, from the heat capacity, on a single crystal)."], "notes_on_the_results": {"notes": ["The formation energy is relative to fcc Ca, fcc Pd (ferromagnetic in r²SCAN, unlike the real metal; the moments lower it by about 10 meV per atom) and diamond Ge.", "Learned potentials relaxed some other structures of this formula and put them higher, and DFT didn't calculate them, so one may still be lower. The nearest is in space group P4/nmm, and is estimated to lie about 35 meV per atom higher.", "The relaxed crystal is itself among the listed phases, one from the Materials Project, and the Materials Project or the COD lists a sample in its space group.", "No lower state came from starting with parallel spins."]}, "run_times": {"relaxation_and_ground_state": ["r²SCAN single point, 5 runs (5 atoms): from 5 s (400 k-points, light settings) to 13 s (400 k-points, spin-polarised, light settings) on 4 vCPUs, summing to 50 s.", "r²SCAN relaxation (5 atoms, 400 k-points, 4 steps): 14 s on 4 vCPUs (AMD EPYC).", "r²SCAN single point with band energies (5 atoms, 512 k-points, bands at 199 k-points): 10 s on 4 vCPUs (AMD EPYC).", "Together these used 4.9 vCPU-minutes."]}}